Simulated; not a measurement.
{"formula": "Ta2NbAu2", "space_group": "I4/mmm", "property": "plasma frequency and Fermi velocity", "method": {"name": "r²SCAN", "program": "The DFT code and BoltzTraP2 26.3.1", "known_error": "In our tests on 28 metals, its plasma frequencies missed the measured ones by 13% in the median and were mostly too high, most of all in the magnets Fe and FeSn, at 1.7 and 2.6 times the measured."}, "notes": ["BoltzTraP2 interpolated the bands from 1470 irreducible k-points. The sums over the Fermi surface are at 300 K, without spin–orbit coupling. The plasma frequency is Drude's, unscreened. All electrons are taken to have one mean free path λ, which isn't calculated. Correlations that make electrons heavier are left out."], "structure": {"cell": {"a": 3.39, "c": 15.3}, "sites": [["Ta", "4e", 0, 0, 0.3991], ["Nb", "2a", 0, 0, 0], ["Au", "4e", 0, 0, 0.1991]], "relaxed_in": "r²SCAN", "starting_structure": "a calculated one from the Open Quantum Materials Database"}, "values": {"plasma_frequency_eV": 4.11, "rms_fermi_velocity_1e5_m_per_s": 4.25, "resistivity_times_mean_free_path_1e-16_ohm_m2": 13.0, "lowest_plasma_frequency_eV": 3.35, "highest_plasma_frequency_eV": 4.44, "resistivity_times_mean_free_path_along_best_axis_1e-16_ohm_m2": 11.2, "resistivity_times_mean_free_path_along_worst_axis_1e-16_ohm_m2": 18.8}, "ground_state": {"method": "r²SCAN", "program": "dft", "energy_above_hull_meV_per_atom": 0, "magnetic_order": "none"}, "notes_on_the_results": {"notes": ["The plasma frequency is 4.44 eV in the ab plane and 3.35 along c, with a root mean square of 4.11. On their own k-mesh, these sums have 0.63 states per eV and atom at the Fermi level.", "The resistivity times λ is 11.2 × 10⁻¹⁶ Ω m² in the ab plane and 18.8 along c, with a harmonic mean of 13.0."]}, "run_times": {"this_property": ["r²SCAN single point with band energies, 5 runs (5 atoms, 512 k-points): from 11 s (bands at 87 k-points) to 25 s (bands at 212 k-points) on 4 vCPUs (AMD EPYC), summing to 98 s.", "r²SCAN single point with band energies, 2 runs (5 atoms, 512 k-points): 11 s (bands at 525 k-points) and 17 s (bands at 1,470 k-points) on 16 vCPUs (AMD EPYC).", "BoltzTraP2, band interpolation and Boltzmann transport, 4 runs (5 atoms): from 4 s (5 bands, 87 irreducible k-points) to 14 s (5 bands, 1,470 irreducible k-points) on 4 vCPUs (Intel Xeon), summing to 27 s.", "Together these used 16 vCPU-minutes."]}}